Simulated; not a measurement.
{"material": "amorphous SiO₂/largely crystalline HfO₂ with an oxide layer of 50% Li and 50% P", "family": "dipole layers between amorphous silica and largely crystalline hafnia", "design": {"dopant": "Li", "codopant": "P", "share": 50}, "added_cations_1e14_per_cm2": {"Li": 3.63, "P": 3.63}, "method": "Learned potentials made this structure. NEP89 quenched the two films, and PET-MAD relaxed them, and then, with every mass set to 25 u, melted the middle of the stack at 5000 K, held it at 3200 K for 4.5 ps, cooled it to 1400 K in 9 ps and then to 100 K, and relaxed it. r²SCAN at 500 eV (PAW, Γ point, dipole correction) then relaxed it for up to 12 steps, towards 0.12 eV/Å. Atoms tagged 0 stayed where the potentials put them, and those tagged 2 moved as one body. The undoped stacks' and crystalline oxides' values were calculated beforehand in the DFT code, with the same PAW files. A threshold shift is the vacuum step of a blank, which is the same stack with a layer of HfO₂, less this stack's. In trials with P alone, no chain of bonds joined the silica to the hafnia in 3 of 16 cells. The shift of such a cell is that of two separate faces with the oxide between them, and not of a bonded gate stack.", "check_against_measurements": "This method missed its check: for six elements, differences between mean shifts were 0.32 V off, where 0.25 was allowed and predicting no change gives 0.44. That supports a large change's direction, and not its size. The other quantities are unchecked. No measured shift was compared for Li. No measured shift was compared for P.", "limits": "There is no silicon channel, gate metal or fixed charge, and the layer was put at the interface by hand. The potentials have no explicit long-range electrostatics. PET-MAD's energies favour large dipoles more than r²SCAN's do, so it probably exaggerates differences between layers. The slab's free faces can set its gap. The melt's height is fixed by an assumed volume for each oxide, which the added thickness mostly repeats.", "note": "This is one small glass. Its step scatters from glass to glass by 0.6 to 1.2 V, depending on the layer, so only the mean of many is a prediction. A state's shares are as the DFT code divides it among the atoms, and another division would give other shares.", "zero_of_the_shifts": "The blank only adds HfO₂ to HfO₂, which should shift nothing, yet its vacuum step lies 0.26 ± 0.05 V from that of the stack with no layer, for an unknown cause. So the zero of these shifts is unsure by about that much, and those from the blank were mostly more negative than the measured ones.", "threshold_shift_of_all_cells_V": {"mean": -0.717, "standard_error": 0.1, "cells": 127, "mean_from_the_stack_with_no_layer": -0.445}, "r2SCAN": {"vacuum_step_hafnia_less_silica_eV": 0.281, "slab_gap_eV": 3.86, "highest_filled_state_shares": {"Si": 0.0, "O": 0.96, "Hf": 0.04, "P": 0.0, "Li": 0.0}, "lowest_empty_state_shares": {"Si": 0.29, "O": 0.68, "Hf": 0.0, "P": 0.0, "Li": 0.03}, "threshold_shift_V": -1.807, "largest_force_left_eV_per_angstrom": 0.204, "dopants": {"Li": {"effective_coordination_number": 2.67, "oxygen_bond_angstrom": 1.882, "share_of_its_oxygens_on_Si": 0.17, "share_of_its_oxygens_on_Hf": 0.58}, "P": {"effective_coordination_number": 3.95, "oxygen_bond_angstrom": 1.535, "share_of_its_oxygens_on_Si": 0.0, "share_of_its_oxygens_on_Hf": 0.81}}, "Si_O_Si_bridges": 48, "oxygens_on_one_Si": 0, "O_O_bonds": 0}, "structure_from_the_learned_potentials": {"cell_angstrom": [10.5, 10.5, 29.0], "elements": "Si Si O O Si O Si O Si Si O O O O O O Si O O Si O O Si O O O O O Si O O O O Si O O Si Si O O Si O Si Si O O Si Si O O O O O O Si O O O O O O O Si O O Si O Si Si O O Si O O O Hf Hf O Hf Hf O Hf Hf O O O O O O Hf O O O O O O O O O Hf Hf O O O Hf Hf O O O Hf O O O O Hf O Hf O O Hf Hf O Hf Hf Hf Hf O O O O O Hf O Hf O O O O O Hf O O O Hf O P O O O O P O O Li O Li Li O P Li O P O O", "tags": "10101111000111100010000110110000000110011110001110101001110001100001000111221222111212212211122122212112111212222121112212112121112222112121112211111111111111111111", "positions_angstrom": [[0.788, 4.08, 11.892], [3.743, 7.962, 6.183], [9.565, 7.968, 12.748], [6.683, 7.696, 8.078], [9.236, 6.515, 12.017], [1.193, 7.78, 9.534], [6.224, 9.672, 12.018], [2.713, 5.626, 9.238], [7.82, 4.75, 7.236], [2.595, 2.684, 7.512], [5.491, 1.182, 6.349], [10.339, 0.078, 12.792], [4.982, 5.533, 12.55], [5.248, 0.29, 12.715], [6.012, 9.834, 10.408], [7.615, 5.301, 8.754], [2.109, 6.927, 8.492], [10.08, 1.79, 8.349], [6.158, 6.705, 10.487], [6.416, 6.373, 8.962], [4.412, 10.348, 8.311], [3.906, 3.559, 7.832], [4.159, 0.345, 6.775], [9.812, 0.219, 15.402], [5.893, 8.153, 12.555], [9.396, 4.462, 7.072], [2.542, 0.985, 12.469], [4.28, 1.269, 10.546], [6.806, 7.455, 6.466], [1.114, 6.364, 7.36], [6.284, 1.548, 8.846], [2.072, 2.208, 8.948], [2.573, 7.153, 5.331], [4.028, 4.717, 8.952], [5.128, 5.672, 8.3], [0.387, 3.643, 10.354], [10.08, 8.036, 9.598], [6.64, 1.864, 7.28], [7.368, 5.939, 6.21], [2.367, 4.535, 12.074], [0.958, 1.142, 12.211], [10.268, 5.287, 12.363], [9.344, 9.477, 12.081], [9.496, 8.738, 6.538], [3.752, 9.564, 5.883], [1.523, 3.654, 6.839], [4.102, 1.332, 12.155], [0.587, 2.222, 9.537], [4.442, 4.162, 10.406], [0.493, 5.216, 5.143], [7.679, 6.138, 12.553], [6.892, 3.44, 7.003], [0.555, 2.667, 12.762], [9.544, 8.254, 8.099], [1.056, 6.641, 5.768], [9.347, 6.804, 10.416], [7.808, 9.943, 12.336], [0.602, 1.075, 10.651], [3.296, 7.754, 7.747], [2.926, 1.389, 6.622], [8.011, 1.134, 6.883], [9.699, 9.327, 10.509], [4.008, 4.309, 11.96], [10.473, 7.84, 5.586], [5.292, 7.533, 5.85], [9.605, 1.288, 6.855], [10.063, 10.273, 6.473], [5.261, 0.487, 9.528], [0.107, 3.94, 6.135], [7.954, 8.522, 5.996], [10.096, 2.412, 5.746], [6.132, 6.614, 12.079], [8.478, 2.068, 19.836], [8.518, 9.442, 19.625], [1.895, 4.01, 22.04], [8.614, 0.509, 23.422], [7.078, 2.274, 18.349], [4.613, 7.515, 21.847], [3.368, 0.511, 23.432], [6.029, 2.261, 22.321], [3.25, 7.739, 18.033], [1.931, 9.371, 18.27], [5.081, 0.332, 16.487], [9.865, 4.014, 21.836], [8.168, 9.36, 16.718], [9.864, 0.512, 21.84], [4.664, 2.265, 23.798], [5.782, 9.054, 20.132], [4.614, 0.515, 21.844], [0.781, 5.762, 22.322], [0.26, 4.801, 17.278], [0.792, 7.542, 18.177], [5.67, 5.707, 20.301], [9.863, 7.513, 21.837], [1.894, 7.513, 22.042], [5.692, 2.274, 20.072], [9.912, 2.264, 23.796], [7.472, 9.262, 23.846], [7.471, 5.757, 23.851], [6.999, 8.828, 18.369], [6.029, 9.262, 22.324], [3.145, 5.602, 16.699], [5.631, 8.961, 16.662], [2.221, 2.262, 23.857], [9.934, 7.598, 19.663], [9.723, 0.546, 19.6], [2.33, 3.578, 18.552], [2.222, 9.262, 23.856], [0.588, 9.329, 20.137], [3.366, 7.512, 23.433], [7.143, 0.511, 22.03], [4.614, 4.019, 21.846], [1.894, 0.512, 22.043], [3.245, 9.297, 19.946], [0.781, 2.261, 22.325], [6.253, 0.33, 18.453], [7.084, 5.637, 17.614], [0.668, 2.453, 20.186], [9.913, 9.258, 23.796], [8.618, 7.508, 23.423], [1.843, 5.788, 18.169], [7.47, 2.259, 23.845], [4.597, 0.343, 19.74], [4.346, 7.45, 19.788], [0.78, 9.261, 22.325], [4.461, 7.061, 16.433], [7.144, 4.012, 22.031], [6.226, 1.917, 16.498], [9.577, 3.423, 15.499], [3.685, 0.271, 17.887], [7.14, 7.509, 22.038], [3.366, 4.011, 23.432], [9.912, 5.759, 23.793], [8.617, 4.009, 23.421], [3.178, 1.96, 20.05], [3.214, 5.709, 19.715], [4.663, 5.762, 23.808], [10.362, 9.853, 17.746], [2.22, 5.762, 23.852], [4.534, 4.106, 19.776], [0.395, 5.868, 20.104], [8.232, 7.045, 18.617], [4.665, 9.264, 23.802], [6.026, 5.759, 22.329], [5.914, 4.081, 18.27], [9.292, 10.39, 16.772], [5.707, 7.099, 18.242], [4.36, 2.874, 12.659], [6.105, 6.0, 15.921], [8.667, 5.673, 16.133], [2.82, 9.267, 14.871], [3.758, 0.015, 14.965], [1.356, 1.084, 18.449], [9.915, 1.922, 14.666], [8.457, 3.952, 17.771], [0.309, 9.321, 14.597], [7.487, 5.671, 14.684], [8.827, 1.13, 17.591], [1.902, 2.281, 19.245], [9.676, 3.794, 20.006], [3.721, 8.003, 14.849], [9.464, 4.415, 16.597], [1.96, 9.271, 16.17], [1.898, 9.235, 13.7]]}, "structure_after_r2SCAN": {"cell_angstrom": [10.5, 10.5, 29.0], "elements": "Si Si O O Si O Si O Si Si O O O O O O Si O O Si O O Si O O O O O Si O O O O Si O O Si Si O O Si O Si Si O O Si Si O O O O O O Si O O O O O O O Si O O Si O Si Si O O Si O O O Hf Hf O Hf Hf O Hf Hf O O O O O O Hf O O O O O O O O O Hf Hf O O O Hf Hf O O O Hf O O O O Hf O Hf O O Hf Hf O Hf Hf Hf Hf O O O O O Hf O Hf O O O O O Hf O O O Hf O P O O O O P O O Li O Li Li O P Li O P O O", "tags": "10101111000111100010000110110000000110011110001110101001110001100001000111221222111212212211122122212112111212222121112212112121112222112121112211111111111111111111", "positions_angstrom": [[0.834, 4.038, 11.87], [3.743, 7.962, 6.183], [9.575, 7.853, 12.737], [6.683, 7.696, 8.078], [9.253, 6.423, 11.965], [1.212, 7.808, 9.515], [6.253, 9.618, 12.051], [2.713, 5.625, 9.23], [7.82, 4.75, 7.236], [2.595, 2.684, 7.512], [5.491, 1.182, 6.349], [10.399, 0.005, 12.862], [5.07, 5.413, 12.52], [5.245, 0.21, 12.749], [6.054, 9.832, 10.431], [7.615, 5.301, 8.754], [2.109, 6.927, 8.492], [10.08, 1.79, 8.349], [6.125, 6.725, 10.471], [6.416, 6.373, 8.962], [4.412, 10.348, 8.311], [3.906, 3.559, 7.832], [4.159, 0.345, 6.775], [9.663, -1.339, 15.38], [5.935, 8.087, 12.564], [9.396, 4.462, 7.072], [2.551, 0.803, 12.547], [4.258, 1.193, 10.567], [6.806, 7.455, 6.466], [1.114, 6.364, 7.36], [6.284, 1.548, 8.846], [2.072, 2.208, 8.948], [2.573, 7.153, 5.331], [4.028, 4.717, 8.952], [5.128, 5.672, 8.3], [0.38, 3.612, 10.337], [10.095, 8.028, 9.605], [6.64, 1.864, 7.28], [7.368, 5.939, 6.21], [2.404, 4.513, 12.012], [0.981, 1.108, 12.244], [10.296, 5.225, 12.343], [9.383, 9.394, 12.151], [9.496, 8.738, 6.538], [3.752, 9.564, 5.883], [1.523, 3.654, 6.839], [4.089, 1.234, 12.182], [0.594, 2.186, 9.556], [4.454, 4.117, 10.378], [0.493, 5.216, 5.143], [7.706, 6.016, 12.417], [6.892, 3.44, 7.003], [0.657, 2.644, 12.723], [9.544, 8.254, 8.099], [1.056, 6.641, 5.768], [9.394, 6.756, 10.372], [7.843, 9.878, 12.374], [0.64, 1.032, 10.669], [3.296, 7.754, 7.747], [2.926, 1.389, 6.622], [8.011, 1.134, 6.883], [9.72, 9.284, 10.564], [4.027, 4.245, 11.941], [10.473, 7.84, 5.586], [5.292, 7.533, 5.85], [9.605, 1.288, 6.855], [10.063, 10.273, 6.473], [5.273, 0.465, 9.546], [0.107, 3.94, 6.135], [7.954, 8.522, 5.996], [10.096, 2.412, 5.746], [6.169, 6.551, 12.063], [8.345, 0.572, 19.821], [8.345, 7.928, 19.608], [1.706, 2.517, 22.05], [8.426, -0.984, 23.432], [6.982, 0.784, 18.34], [4.424, 6.022, 21.856], [3.179, -0.982, 23.441], [5.84, 0.768, 22.331], [3.247, 6.474, 18.005], [1.805, 7.917, 18.25], [5.003, -1.093, 16.51], [9.677, 2.52, 21.845], [7.97, 7.902, 16.709], [9.676, -0.981, 21.849], [4.475, 0.771, 23.808], [5.582, 7.56, 20.092], [4.425, -0.978, 21.853], [0.593, 4.268, 22.331], [-0.032, 3.651, 16.984], [0.768, 6.062, 18.255], [5.525, 4.258, 20.31], [9.674, 6.019, 21.846], [1.705, 6.02, 22.051], [5.543, 0.788, 20.09], [9.723, 0.771, 23.805], [7.283, 7.769, 23.855], [7.283, 4.264, 23.86], [6.834, 7.318, 18.36], [5.84, 7.768, 22.333], [2.86, 4.303, 16.63], [5.491, 7.511, 16.636], [2.033, 0.768, 23.867], [9.778, 6.095, 19.638], [9.575, -0.986, 19.618], [1.665, 2.035, 18.29], [2.034, 7.769, 23.866], [0.392, 7.826, 20.158], [3.178, 6.018, 23.443], [6.955, -0.982, 22.04], [4.425, 2.526, 21.856], [1.705, -0.982, 22.053], [3.049, 7.876, 19.98], [0.592, 0.768, 22.335], [6.118, -1.137, 18.462], [6.876, 4.155, 17.519], [0.476, 0.922, 20.216], [9.724, 7.764, 23.806], [8.429, 6.015, 23.432], [1.574, 4.2, 18.097], [7.282, 0.766, 23.854], [4.426, -1.105, 19.73], [4.166, 5.977, 19.77], [0.591, 7.767, 22.334], [4.244, 5.714, 16.385], [6.955, 2.518, 22.041], [6.204, 0.442, 16.472], [9.478, 1.906, 15.438], [3.564, -1.132, 17.883], [6.952, 6.016, 22.048], [3.178, 2.518, 23.442], [9.724, 4.266, 23.802], [8.428, 2.516, 23.43], [3.017, 0.709, 19.854], [3.096, 4.138, 19.525], [4.475, 4.269, 23.817], [10.201, 8.254, 17.708], [2.032, 4.269, 23.862], [4.479, 2.642, 19.805], [0.165, 4.33, 20.057], [8.099, 5.545, 18.505], [4.477, 7.771, 23.812], [5.838, 4.266, 22.339], [5.811, 2.587, 18.262], [9.148, 8.862, 16.765], [5.549, 5.595, 18.217], [4.339, 2.795, 12.632], [5.79, 4.545, 15.879], [8.286, 4.085, 15.892], [2.746, 8.004, 14.79], [3.759, -1.32, 14.916], [1.165, -0.492, 18.515], [9.921, 0.35, 14.8], [8.349, 2.503, 17.691], [0.276, 7.917, 14.558], [7.038, 4.389, 14.573], [8.752, -0.369, 17.577], [1.627, 0.818, 19.177], [9.47, 2.299, 20.03], [3.571, 6.68, 14.741], [9.23, 2.969, 16.439], [1.87, 7.946, 16.084], [1.841, 8.134, 13.6]]}, "run_times": ["melt and quench of 2 cells with the learned potential PET-MAD, 64 runs (164 atoms): 2,331 to 5,961 s each on 4 vCPUs (AMD EPYC, Intel Xeon).", "r²SCAN relaxation, 128 runs (164 atoms): 110 to 1,378 s each on 16 vCPUs (AMD EPYC, Intel Xeon).", "HSE06 single point, 4 runs (164 atoms): 411 to 694 s each on 16 vCPUs (AMD EPYC, Intel Xeon)."]}